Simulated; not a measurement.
{"molecule": "Pt(C2H4)(CO)2", "what": "How dicarbonyl(ethylene)platinum ionises, takes up an electron and breaks into ions, in the gas", "formula": "C4H4O2Pt", "ligands": {"C2H4": "ethylene", "CO": "carbonyl"}, "about": "Each species is calculated as one molecule in vacuum, in its lowest form found. Molecules are chosen to fill series, and some have never been made.", "series": ["The ions of M(C2H4)(CO)2, in the gas", "The ions of Pt(CO)2L (L neutral), in the gas", "Ions by the loss of C2H4 from M(C2H4)(CO)2, in the gas", "Ions by the loss of L from Pt(CO)2L (L neutral), in the gas", "Ions by the loss of CO from M(C2H4)(CO)2, in the gas", "Ions by the loss of CO from Pt(CO)2L (L neutral), in the gas"], "method": {"program": "PySCF 2.15.1, with density fitting. Our own code converges most of its orbitals, by direct minimisation, moves the atoms, and does some of its sums in a faster order.", "structures": "Relaxed in ωB97X-D3(BJ) and def2-TZVP (def2-SVP on C and H past 12 atoms), with core potentials beyond Kr, and with diffuse s and p functions for an anion. Differences of its forces gave the harmonic vibrations. Hirshfeld's charges and spins rest on spherical, spin-restricted Hartree–Fock atoms in their ground configurations, with fractional fillings.", "search": "A neutral's shapes, conformers and spins were searched with the learned potential OrbMol-v2, and then with DFT. Each ion was relaxed in its likely spins, first in def2-SVP, from the neutral's structure, from forms that the potential proposed and, with up to 8 atoms, from stretched and bent ones. It's the lowest form that any start reached, even if its bonds changed. Other isomers weren't searched for, and may lie lower.", "energies": "Differences of single points on those structures, with all electrons and scalar relativity (X2C), in x2c-TZVPPall with diffuse s, p and d functions (on H, x2c-TZVPall with a diffuse s). Each electronic state is the lowest found in ωB97X-D3(BJ), and the other methods start from it. Open shells are unrestricted, and so is a singlet where that was found to lower it. The main method is ωB97M-V, whose VV10 term is added after convergence, and B2GP-PLYP is a double hybrid. Each species has the spin that is lowest in ωB97M-V, unless all three other functionals put another lower. PBE0, and r²SCAN more so, tend to spread a hole or an extra electron too widely, which makes such ions too stable. An anion counts only if it holds its electron, in ωB97M-V and at its own structure, since the energy of one that doesn't depends on the basis.", "CCSD(T)": "On BHandHLYP's determinant of the same state, in x2c-QZVPPall with diffuse s to f functions (on H, x2c-TZVPPall with diffuse s and p). The empty orbitals are cut to the natural ones with fillings over about 10⁻⁴, and MP2 adds the rest. The valence is correlated, with the outer core of groups 1 to 12 and the filled d shell of groups 13 and 14. It isn't extrapolated to a complete basis.", "shared_terms": "Every method's value includes the same spin–orbit shift, from two-component X2C with Boettger's screening, in a split-valence basis, with 30% exact and 70% non-collinear Slater exchange, whose spin part is scaled where a transition metal's spin would otherwise change. In tests that scaling itself lowered a state by up to 0.14 eV (2% of an ionisation energy), and which states had it isn't recorded. The shift can also miss much of a degenerate level's lowering, which matters most in small radicals of heavy metals. Adiabatic values and thresholds are for 0 K, with the same unscaled zero-point energies. Vertical ones have none. An affinity is positive where the anion lies below the neutral.", "neutrals_whose_search_was_refined_in_PBE0-D3(BJ)_in_dft": ["Pt(C2H4)(CO)2", "Pt(CO)2", "C2H4", "CO"]}, "checks_against_measurements": ["On 24 measured vertical ionisation energies of transition metals' compounds (d⁰ and d¹⁰ halides and oxides, metallocenes and two carbonyls), ωB97M-V is off by a mean of 0.22 eV (2.3%), which passes the limit of 5% that was set beforehand, as do its trends. It had no case like this one, so this counts as unchecked.", "On 23 measured adiabatic ionisation energies of transition metals' compounds (small oxides, carbonyls, Cp compounds and three monofluorides), ωB97M-V is off by a mean of 0.22 eV (2.9%), which passes the limit of 5% that was set beforehand, as do its trends. It had no case like this one, so this counts as unchecked.", "On 36 measured adiabatic electron affinities of transition metals' compounds (mostly oxides and carbonyls, with only two halides), ωB97M-V is off by a mean of 0.20 eV (9.8%), which passes the limit of 12% that was set beforehand, as do its trends. It had no case like this one, so this counts as unchecked.", "On 14 measured vertical detachment energies (two thirds of them of metal halides' closed-shell anions), ωB97M-V is off by a mean of 0.13 eV (2.7%), but that is too few to judge. It gave no value for 1 more. Its mean signed error is -2.0%, and its largest is 0.22 eV. Its differences between related molecules are 17% off, and 5 of the 5 that are clearly not zero have the right sign. The other methods' mean errors are PBE0-D3(BJ) 11.1% on 14, r²SCAN-D4 15.0% on 14, B2GP-PLYP-D3(BJ) 5.4% on 14, CCSD(T) 1.2% on 14.", "On 16 measured thresholds of dissociative ionisation (of halomethanes, three hydrides and three carbonyls), ωB97M-V is off by a mean of 0.25 eV (2.1%), which passes the limit of 3% that was set beforehand, as do its trends. It had no case like this one, so this counts as unchecked.", "Vertical affinities and the other thresholds have no check of their own."], "check_of_the_search": "120 of these molecules, of up to 25 atoms, were drawn at random and calculated again from other starts, with twice the search. Of 63 main-group ones, 59 kept their ionisation energies and adiabatic affinity within 0.05 eV (about 0.5% of an ionisation energy), and in 1 a value changed by over 0.2 eV or only one search found the ion. Of 57 with a transition metal, 54 kept their ionisation energies and adiabatic affinity within 0.05 eV (about 0.5% of an ionisation energy), and in none a value changed by over 0.2 eV or only one search found the ion.", "check_in_a_second_code": "Psi4 1.11 repeated ωB97M-V's single points for 56 small molecules drawn at random, from its own first guess and with no search for the electronic state. Of 99 adiabatic ionisation energies and affinities, 88 agree within 0.02 eV (about 0.2% of an ionisation energy, or 1% of an affinity), and 9 differ by over 0.1 eV. In 8 of those Psi4's total energies are the higher, as they would be if it stopped in a higher state. The median difference is 0.3 meV. ", "ionisation": {"vertical_ionisation_energy": {"eV": {"ωB97M-V": 9.13, "PBE0-D3(BJ)": 9.2, "r²SCAN-D4": 9.24, "B2GP-PLYP-D3(BJ)": 9.38, "CCSD(T)": 9.21}, "agreement": "They agree on its sign, and span 0.25 eV (3% of ωB97M-V's).", "of_which_eV": {"spin–orbit": -0.1}}, "adiabatic_ionisation_energy": {"eV": {"ωB97M-V": 8.3, "PBE0-D3(BJ)": 8.43, "r²SCAN-D4": 8.52, "B2GP-PLYP-D3(BJ)": 8.55, "CCSD(T)": 8.41}, "agreement": "They agree on its sign, and span 0.25 eV (3% of ωB97M-V's).", "of_which_eV": {"zero-point": -0.01, "spin–orbit": -0.01}}, "the_ion's_relaxation_from_the_neutral's_structure_in_ωB97M-V_eV": -0.91, "the_orbital_that_is_emptied_in_ωB97M-V": {"percent_on": {"Pt 5d": 44, "C 2p": 33, "C 2s": 12}, "rms_radius_Å": 1.7, "without_that_electron_it_is_a": "doublet"}}, "attachment": {"vertical_electron_affinity": {"eV": {"ωB97M-V": 0.15, "PBE0-D3(BJ)": 0.33, "r²SCAN-D4": 0.41, "B2GP-PLYP-D3(BJ)": 0.21, "CCSD(T)": 0.18}, "agreement": "They agree on its sign, and span 0.26 eV (173% of ωB97M-V's).", "of_which_eV": {"spin–orbit": 0.01}}, "adiabatic_electron_affinity": {"eV": {"ωB97M-V": 0.3, "PBE0-D3(BJ)": 0.51, "r²SCAN-D4": 0.63, "B2GP-PLYP-D3(BJ)": 0.39, "CCSD(T)": 0.37}, "agreement": "They agree on its sign, and span 0.33 eV (110% of ωB97M-V's).", "of_which_eV": {"zero-point": 0.05, "spin–orbit": 0.02}}, "anion's_vertical_detachment_energy": {"eV": {"ωB97M-V": 0.36, "PBE0-D3(BJ)": 0.54, "r²SCAN-D4": 0.6, "B2GP-PLYP-D3(BJ)": 0.4, "CCSD(T)": 0.37}, "agreement": "They agree on its sign, and span 0.24 eV (67% of ωB97M-V's).", "of_which_eV": {"spin–orbit": 0.01}}, "the_ion's_relaxation_from_the_neutral's_structure_in_ωB97M-V_eV": -0.09, "the_extra_electron's_orbital_in_the_relaxed_anion_in_ωB97M-V": {"percent_on": {"C 2p": 58, "O 2p": 19, "Pt 5d": 5, "beyond the free atoms' filled and partly filled shells": 17}, "rms_radius_Å": 2.4, "without_that_electron_it_is_a": "singlet"}}, "breaking": {"a_threshold_is": "The least energy that an electron has to bring, for two parts at rest in their lowest forms. An ion can appear later than that, since no barrier or rate of breaking is calculated, and attachment happens only at the molecule's resonances, which aren't calculated either. A negative threshold means that the step gives out energy. To break a bond into neutrals or an ion pair, an electron usually has to excite the molecule first, which can take several eV more than the energy given. Only the breaks that are listed were calculated, and another, such as one within a ligand or the loss of H2 or HX, may need less.", "breaks": [{"parts": [{"species": "Pt(CO)2", "name": "dicarbonylplatinum", "spins": {"Pt(CO)2": "singlet", "Pt(CO)2⁺": "doublet", "Pt(CO)2⁻": "doublet"}, "in_ωB97M-V_eV": {"adiabatic ionisation energy": 8.71, "adiabatic electron affinity": 0.83}}, {"species": "C2H4", "name": "ethylene", "spins": {"C2H4": "singlet", "C2H4⁺": "doublet"}, "in_ωB97M-V_eV": {"adiabatic ionisation energy": 10.23}, "notes": ["No form of C2H4⁻ was found that holds its electron and lies less than 1 eV above C2H4, in ωB97X-D3(BJ) and without zero-point energy."]}], "thresholds": [{"bond dissociation energy at 0 K": "Pt(C2H4)(CO)2 → Pt(CO)2 + C2H4", "eV": {"ωB97M-V": 1.13, "PBE0-D3(BJ)": 1.22, "r²SCAN-D4": 1.26, "B2GP-PLYP-D3(BJ)": 1.14, "CCSD(T)": 1.01}, "agreement": "They agree on its sign, and span 0.25 eV (22% of ωB97M-V's).", "of_which_eV": {"zero-point": -0.09, "spin–orbit": 0.1}}, {"dissociative ionisation": "e⁻ + Pt(C2H4)(CO)2 → Pt(CO)2⁺ + C2H4 + 2 e⁻", "eV": {"ωB97M-V": 9.84, "PBE0-D3(BJ)": 10.23, "r²SCAN-D4": 10.56, "B2GP-PLYP-D3(BJ)": 10.32, "CCSD(T)": 10.1}, "agreement": "They agree on its sign, and span 0.72 eV (7% of ωB97M-V's).", "of_which_eV": {"zero-point": -0.07, "spin–orbit": 0.03}, "dissociation_energy_of_Pt(C2H4)(CO)2⁺_into_these_in_ωB97M-V_eV": 1.54}, {"dissociative ionisation": "e⁻ + Pt(C2H4)(CO)2 → Pt(CO)2 + C2H4⁺ + 2 e⁻", "eV": {"ωB97M-V": 11.36, "PBE0-D3(BJ)": 11.43, "r²SCAN-D4": 11.43, "B2GP-PLYP-D3(BJ)": 11.42, "CCSD(T)": 11.48}, "agreement": "They agree on its sign, and span 0.12 eV (1% of ωB97M-V's).", "of_which_eV": {"zero-point": -0.16, "spin–orbit": 0.1}, "dissociation_energy_of_Pt(C2H4)(CO)2⁺_into_these_in_ωB97M-V_eV": 3.07}, {"dissociative attachment": "e⁻ + Pt(C2H4)(CO)2 → Pt(CO)2⁻ + C2H4", "eV": {"ωB97M-V": 0.3, "PBE0-D3(BJ)": 0.16, "r²SCAN-D4": 0.07, "B2GP-PLYP-D3(BJ)": 0.27, "CCSD(T)": 0.16}, "agreement": "They agree on its sign, and span 0.23 eV (77% of ωB97M-V's).", "of_which_eV": {"zero-point": -0.11, "spin–orbit": 0.03}, "dissociation_energy_of_Pt(C2H4)(CO)2⁻_into_these_in_ωB97M-V_eV": 0.6}, {"ion pair": "e⁻ + Pt(C2H4)(CO)2 → Pt(CO)2⁻ + C2H4⁺ + e⁻", "eV": {"ωB97M-V": 10.54, "PBE0-D3(BJ)": 10.37, "r²SCAN-D4": 10.24, "B2GP-PLYP-D3(BJ)": 10.54, "CCSD(T)": 10.63}, "agreement": "They agree on its sign, and span 0.39 eV (4% of ωB97M-V's).", "of_which_eV": {"zero-point": -0.17, "spin–orbit": 0.03}}]}, {"parts": [{"species": "Pt(C2H4)(CO)", "name": "carbonyl(ethylene)platinum", "spins": {"Pt(C2H4)(CO)": "singlet", "Pt(C2H4)(CO)⁺": "doublet", "Pt(C2H4)(CO)⁻": "doublet"}, "in_ωB97M-V_eV": {"adiabatic ionisation energy": 8.0, "adiabatic electron affinity": 0.68}}, {"species": "CO", "name": "carbon monoxide", "spins": {"CO": "singlet", "CO⁺": "doublet"}, "in_ωB97M-V_eV": {"adiabatic ionisation energy": 14.21}, "notes": ["No form of CO⁻ was found that holds its electron and lies less than 1 eV above CO, in ωB97X-D3(BJ) and without zero-point energy."]}], "thresholds": [{"bond dissociation energy at 0 K": "Pt(C2H4)(CO)2 → Pt(C2H4)(CO) + CO", "eV": {"ωB97M-V": 1.33, "PBE0-D3(BJ)": 1.53, "r²SCAN-D4": 1.62, "B2GP-PLYP-D3(BJ)": 1.41, "CCSD(T)": 1.27}, "agreement": "They agree on its sign, and span 0.35 eV (26% of ωB97M-V's).", "of_which_eV": {"zero-point": -0.09, "spin–orbit": 0.07}}, {"dissociative ionisation": "e⁻ + Pt(C2H4)(CO)2 → Pt(C2H4)(CO)⁺ + CO + 2 e⁻", "eV": {"ωB97M-V": 9.33, "PBE0-D3(BJ)": 9.8, "r²SCAN-D4": 10.15, "B2GP-PLYP-D3(BJ)": 9.87, "CCSD(T)": 9.64}, "agreement": "They agree on its sign, and span 0.82 eV (9% of ωB97M-V's).", "of_which_eV": {"zero-point": -0.08, "spin–orbit": -0.19}, "dissociation_energy_of_Pt(C2H4)(CO)2⁺_into_these_in_ωB97M-V_eV": 1.03}, {"dissociative ionisation": "e⁻ + Pt(C2H4)(CO)2 → Pt(C2H4)(CO) + CO⁺ + 2 e⁻", "eV": {"ωB97M-V": 15.55, "PBE0-D3(BJ)": 15.51, "r²SCAN-D4": 15.45, "B2GP-PLYP-D3(BJ)": 15.44, "CCSD(T)": 15.26}, "agreement": "They agree on its sign, and span 0.29 eV (2% of ωB97M-V's).", "of_which_eV": {"zero-point": -0.09, "spin–orbit": 0.07}, "dissociation_energy_of_Pt(C2H4)(CO)2⁺_into_these_in_ωB97M-V_eV": 7.25}, {"dissociative attachment": "e⁻ + Pt(C2H4)(CO)2 → Pt(C2H4)(CO)⁻ + CO", "eV": {"ωB97M-V": 0.66, "PBE0-D3(BJ)": 0.72, "r²SCAN-D4": 0.72, "B2GP-PLYP-D3(BJ)": 0.72, "CCSD(T)": 0.53}, "agreement": "They agree on its sign, and span 0.19 eV (29% of ωB97M-V's).", "of_which_eV": {"zero-point": -0.16, "spin–orbit": 0.05}, "dissociation_energy_of_Pt(C2H4)(CO)2⁻_into_these_in_ωB97M-V_eV": 0.95}, {"ion pair": "e⁻ + Pt(C2H4)(CO)2 → Pt(C2H4)(CO)⁻ + CO⁺ + e⁻", "eV": {"ωB97M-V": 14.87, "PBE0-D3(BJ)": 14.7, "r²SCAN-D4": 14.56, "B2GP-PLYP-D3(BJ)": 14.75, "CCSD(T)": 14.53}, "agreement": "They agree on its sign, and span 0.34 eV (2% of ωB97M-V's).", "of_which_eV": {"zero-point": -0.16, "spin–orbit": 0.05}}]}], "notes": ["In ωB97M-V the lowest dissociative ionisation here is e⁻ + Pt(C2H4)(CO)2 → Pt(C2H4)(CO)⁺ + CO + 2 e⁻, at 9.33 eV. It's the lowest in the other methods too.", "In ωB97M-V the lowest dissociative attachment here is e⁻ + Pt(C2H4)(CO)2 → Pt(CO)2⁻ + C2H4, at 0.30 eV. It's the lowest in the other methods too."]}, "structures": [{"species": "Pt(C2H4)(CO)2", "spin": "singlet", "in_ωB97X-D3(BJ)": {"parts": [{"part": "Pt", "count": 1, "Hirshfeld_charge_e": 0.23}, {"part": "C2H4", "count": 1, "distances_Å": {"Pt–C": [2.127, 2.127]}, "Hirshfeld_charge_e": -0.16}, {"part": "CO", "count": 2, "distances_Å": {"Pt–C": 1.938}, "Hirshfeld_charge_e": -0.03}], "angles_degrees": {"C–Pt–C": [109], "C–Pt–C2H4": [125, 126]}, "zero_point_energy_eV": 1.918, "atoms_Å": "Pt 0.000 0.000 0.000; C 1.736 -1.201 -0.261; C 1.558 -0.917 1.121; H 1.489 -2.186 -0.643; H 2.504 -0.679 -0.822; H 1.176 -1.687 1.783; H 2.192 -0.180 1.604; C -1.122 0.912 1.290; O -1.777 1.445 2.049; C -0.728 0.278 -1.774; O -1.150 0.438 -2.815"}}, {"species": "Pt(C2H4)(CO)2⁺", "spin": "doublet", "⟨S²⟩_in_ωB97M-V": 0.76, "starts_relaxed": {"by the learned potential": 22, "by DFT": 3}, "in_ωB97X-D3(BJ)": {"parts": [{"part": "Pt", "count": 1, "Hirshfeld_charge_e": 0.42, "Hirshfeld_spin": 0.65}, {"part": "C2H4", "count": 1, "distances_Å": {"Pt–C": [2.263, 2.271]}, "Hirshfeld_charge_e": 0.24, "Hirshfeld_spin": 0.16}, {"part": "CO", "count": 2, "distances_Å": {"Pt–C": 1.968}, "Hirshfeld_charge_e": 0.17, "Hirshfeld_spin": 0.1}], "angles_degrees": {"C–Pt–C": [97], "C–Pt–C2H4": [104, 159]}, "zero_point_energy_eV": 1.913, "atoms_Å": "Pt 0.000 0.000 0.000; C 1.725 -1.250 -0.789; C 1.849 -1.170 0.578; H 1.281 -2.126 -1.252; H 2.304 -0.596 -1.433; H 1.466 -1.960 1.219; H 2.494 -0.425 1.036; C -1.447 1.070 0.797; O -2.295 1.687 1.192; C -0.582 0.141 -1.867; O -0.911 0.217 -2.937"}}, {"species": "Pt(C2H4)(CO)2⁻", "spin": "doublet", "⟨S²⟩_in_ωB97M-V": 0.76, "starts_relaxed": {"by the learned potential": 22, "by DFT": 3}, "in_ωB97X-D3(BJ)": {"parts": [{"part": "Pt", "count": 1, "Hirshfeld_charge_e": 0.04, "Hirshfeld_spin": 0.25}, {"part": "C2H4", "count": 1, "distances_Å": {"Pt–C": [2.124, 2.124]}, "Hirshfeld_charge_e": -0.38, "Hirshfeld_spin": 0.08}, {"part": "CO", "count": 2, "distances_Å": {"Pt–C": 1.911}, "Hirshfeld_charge_e": -0.33, "Hirshfeld_spin": 0.34}], "angles_degrees": {"C–Pt–C": [112], "C–Pt–C2H4": [124]}, "zero_point_energy_eV": 1.866, "atoms_Å": "Pt 0.000 0.000 0.000; C 0.700 -0.372 1.971; C -0.544 0.339 2.025; H 1.620 0.156 2.205; H 0.716 -1.427 2.228; H -0.540 1.390 2.300; H -1.444 -0.193 2.321; C -1.411 0.810 -1.002; O -2.290 1.313 -1.576; C 1.324 -0.791 -1.128; O 2.152 -1.283 -1.782"}}], "run_times": ["ωB97X-D3(BJ) relaxations of a neutral species, with its vibrations, and its single points in four functionals and with spin–orbit coupling, and its ions at that structure, its Hartree–Fock orbitals and its dipole in small fields, in PySCF, 2 runs (9 to 11 atoms): 672 to 896 s each on 8 vCPUs (AMD EPYC).", "CCSD(T) in a quadruple-zeta basis, in PySCF, 6 runs (11 atoms): 510 to 3,450 s each on 32 vCPUs (AMD EPYC, Intel Xeon).", "search over the ions' shapes, conformers and spins, with the learned potential OrbMol-v2, 4 runs (5 to 11 atoms): 21 to 36 s each on 4 vCPUs (AMD EPYC).", "ωB97X-D3(BJ) relaxations of a cation, with its vibrations, and its single points in four functionals and with spin–orbit coupling, in PySCF, 2 runs (9 to 11 atoms): 428 to 1,134 s each on 8 vCPUs (AMD EPYC).", "ωB97X-D3(BJ) relaxations of an anion, with its vibrations, and its single points in four functionals and with spin–orbit coupling, in PySCF, 2 runs (9 to 11 atoms): 410 to 1,107 s each on 8 vCPUs (AMD EPYC, Intel Xeon).", "ωB97X-D3(BJ) relaxations of a neutral species, with its vibrations, and its single points in four functionals and with spin–orbit coupling, and its ions at that structure, its Hartree–Fock orbitals and its dipole in small fields, in PySCF, 3 runs (2 to 6 atoms): 21 to 701 s each on 4 vCPUs (AMD EPYC).", "CCSD(T) in a quadruple-zeta basis, in PySCF, 12 runs (5 to 9 atoms): 146 to 1,478 s each on 16 vCPUs (AMD EPYC, Intel Xeon).", "ωB97X-D3(BJ) relaxations of a cation, with its vibrations, and its single points in four functionals and with spin–orbit coupling, in PySCF, 3 runs (2 to 6 atoms): 26 to 371 s each on 4 vCPUs (AMD EPYC, Intel Xeon).", "ωB97X-D3(BJ) relaxations of an anion, with its vibrations, and its single points in four functionals and with spin–orbit coupling, in PySCF (5 atoms): 632 s on 4 vCPUs (Intel Xeon).", "CCSD(T) in a quadruple-zeta basis, in PySCF, 4 runs (2 to 6 atoms): 7 to 25 s each on 4 vCPUs (AMD EPYC).", "ωB97X-D3(BJ) relaxations of an anion, in PySCF, 2 runs (2 to 6 atoms): 14 to 246 s each on 4 vCPUs (AMD EPYC, Intel Xeon).", "search over shapes, conformers and spins, with the learned potential OrbMol-v2 (9 atoms): 20 s on 4 vCPUs (AMD EPYC)."]}